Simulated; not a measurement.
{"formula": "SnGeTe2", "space_group": "Pm", "property": "surface energy and band edges", "of": {"face": "(0 0 1)", "terminations": ["Sn, with Te at 0.18 Å beneath it as cut", "Te, with Ge at 0.21 Å beneath it as cut"]}, "method": {"name": "r²SCAN+rVV10 on a slab", "program": "dft"}, "notes": ["The cut breaks 5.2 Sn–Te (3.03 Å) bonds per nm², besides 5.2 Ge–Te (3.45 Å) contacts, for the two new faces together.", "The slab's two sides differ, so its energy and stress are their means, and any pair of numbers is in the order of the terminations.", "The slab is bare and stoichiometric. A learned potential (PET-OMat) chose its cut.", "The values leave out spin–orbit coupling.", "The remaining notes are on the crystal's structure and ground state.", "With spin–orbit coupling a gap in r²SCAN+rVV10 is usually too narrow, so it needn't be nearer the real one than the gap without."], "caution": "Some of these results are doubtful; see the notes after them.", "structure": {"cell": {"a": 4.478, "b": 4.32, "c": 6.234, "beta": 92.43}, "sites": [["Sn", "1a", 0, 0, 0], ["Ge", "1b", 0.4589, 0.5, 0.5198], ["Te", "1a", 0.0429, 0, 0.4858], ["Te", "1b", 0.5253, 0.5, 0.9706]], "relaxed_in": "r²SCAN+rVV10", "starting_structure": "an ordered model of a disordered alloy, made by putting other elements into a structure from the Materials Project or the Crystallography Open Database and relaxing it with the learned potential PET-OMat", "slab": {"atoms": 16, "thickness_A": 24.9, "surface_cell": {"a": 4.32, "b": 4.48, "gamma": 90.0}}}, "values": {"mean_surface_energy_J_per_m2": null, "ionisation_energy_eV": null, "electron_affinity_eV": null}, "ground_state": {"method": "r²SCAN+rVV10", "program": "dft", "energy_above_hull_meV_per_atom": 34, "magnetic_order": "none"}, "notes_on_the_results": {"notes": ["As cut, the slab seems to have an electric field inside, from a polar cut or from charge that passes between its sides, and it wasn't relaxed. Another termination of this face needn't have one. Such a field tilts a slab's levels, and makes its energy depend on its thickness. So its figures are unreliable, and none is given as a value.", "The remaining notes are on the crystal's structure and ground state.", "In r²SCAN+rVV10, a gap as narrow as this crystal's is often half the real one, or less."], "on_the_method": {"known_error": "None applies, since it gives no value."}}, "run_times": {"this_property": ["The learned potential PET-OMat, first guess at the structure, which DFT may not use (4 atoms): 8 s on 4 vCPUs (Intel Xeon).", "The learned potential PET-OMat, screening and relaxations of candidate slabs, 6 runs (at most 128 atoms): from 26 s (1 face) to 1.8 min (13 faces) on 16 vCPUs, summing to 4.3 min.", "r²SCAN+rVV10 single point, 18 runs: from 13 s (32 atoms, 6 k-points, cell with vacuum) to 78 s (48 atoms, 20 k-points, cell with vacuum) on 16 vCPUs (AMD EPYC), summing to 10 min.", "r²SCAN+rVV10 single point, 6 runs: from 11 s (4 atoms, 280 k-points) to 30 s (8 atoms, 160 k-points) on 4 vCPUs, summing to 1.8 min.", "r²SCAN+rVV10 relaxation in a fixed cell, 4 runs (12 k-points, cell with vacuum): from 52 s (32 atoms, 7 steps) to 91 s (32 atoms, 5 steps) on 16 vCPUs, summing to 4.9 min.", "r²SCAN+rVV10 single point with band energies, 2 runs (48 atoms, 20 k-points, bands at 20 k-points, cell with vacuum): 1.9 to 2.3 min each on 16 vCPUs (AMD EPYC).", "r²SCAN+rVV10 single point with band energies, 2 runs (4 atoms, bands at 1 k-point): 9 s (144 k-points) and 9 s (168 k-points) on 4 vCPUs (AMD EPYC).", "HSE06 single point with band energies, 3 runs (4 atoms, 144 k-points, bands at 5 k-points): 19 to 25 s each on 16 vCPUs (AMD EPYC), summing to 64 s.", "HSE06 single point, 2 runs (32 atoms, 6 k-points, cell with vacuum): 13 to 15 min each on 16 vCPUs (AMD EPYC).", "Together these used 14 vCPU-hours.", "These runs were for 9 cuts of its faces together."]}}